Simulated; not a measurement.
{"series": "The ions of Rh(CO)ₙ, in the gas", "what_changes": "the number of CO ligands, n", "about": "These values are gathered from the members' own records, and the series may have further members that aren't given here. A pair of members is compared in the methods that have both. The methods disagree on it if two put it in opposite orders, each by more than any stated margin, and it's otherwise too close to tell if one is within that margin. Signs are counted likewise. A percentage is null where the mean size is within the margin. Agreement between methods doesn't show that they're right.", "quantities": [{"quantity": "the vertical ionisation energy, in eV", "methods_and_checks": ["Single points in PySCF, in a triple-zeta basis with diffuse functions (quadruple zeta for CCSD(T)), on ωB97X-D3(BJ) structures, with a shared spin–orbit shift and, unless the value is vertical, zero-point energy. A member may never have been made. The check that follows covers only the members that are marked as within it. On 24 measured vertical ionisation energies of transition metals' compounds (d⁰ and d¹⁰ halides and oxides, metallocenes and two carbonyls), ωB97M-V is off by a mean of 0.22 eV (2.3%), which passes the limit of 5% that was set beforehand, as do its trends."], "members": [{"member": "Rh(CO)", "ωB97M-V": 7.88, "PBE0-D3(BJ)": 7.89, "r²SCAN-D4": 7.95, "B2GP-PLYP-D3(BJ)": 8.08, "CCSD(T)": 7.97}, {"member": "Rh(CO)2", "note": "In ωB97M-V, Rh(CO)2⁺ at the neutral's structure is a mixture of spins (⟨S²⟩ is 0.36, against 0.00 for a pure singlet), and no energy is corrected for that.", "ωB97M-V": 8.0, "PBE0-D3(BJ)": 8.22, "r²SCAN-D4": 8.35, "B2GP-PLYP-D3(BJ)": 8.44, "CCSD(T)": 8.19}, {"member": "Rh(CO)3", "ωB97M-V": 7.67, "PBE0-D3(BJ)": 7.9, "r²SCAN-D4": 8.07, "B2GP-PLYP-D3(BJ)": 7.99, "CCSD(T)": 7.74}, {"member": "Rh(CO)4", "ωB97M-V": 7.34, "PBE0-D3(BJ)": 7.56, "r²SCAN-D4": 7.73, "B2GP-PLYP-D3(BJ)": 7.6}], "agreement": {"margin": 0.05, "all methods": {"on_each_member's_sign": {"agree": 4, "disagree": 0}, "on_each_pair's_order": {"agree": 5, "disagree": 1}}, "PBE0-D3(BJ) against ωB97M-V": {"on_each_member's_sign": {"agree": 4, "disagree": 0}, "on_each_pair's_order": {"agree": 5, "disagree": 0, "too_close_to_tell": 1}, "mean_difference": 0.17, "mean_absolute_difference_as_percent_of_the_mean_size": 2.2, "mean_absolute_difference_in_changes_between_members_as_percent_of_their_mean_size": 30.1}, "r²SCAN-D4 against ωB97M-V": {"on_each_member's_sign": {"agree": 4, "disagree": 0}, "on_each_pair's_order": {"agree": 5, "disagree": 1}, "mean_difference": 0.303, "mean_absolute_difference_as_percent_of_the_mean_size": 3.9, "mean_absolute_difference_in_changes_between_members_as_percent_of_their_mean_size": 47.0}, "B2GP-PLYP-D3(BJ) against ωB97M-V": {"on_each_member's_sign": {"agree": 4, "disagree": 0}, "on_each_pair's_order": {"agree": 6, "disagree": 0}, "mean_difference": 0.305, "mean_absolute_difference_as_percent_of_the_mean_size": 3.9, "mean_absolute_difference_in_changes_between_members_as_percent_of_their_mean_size": 35.6}, "CCSD(T) against ωB97M-V": {"on_each_member's_sign": {"agree": 3, "disagree": 0}, "on_each_pair's_order": {"agree": 3, "disagree": 0}, "mean_difference": 0.117, "mean_absolute_difference_as_percent_of_the_mean_size": 1.5, "mean_absolute_difference_in_changes_between_members_as_percent_of_their_mean_size": 36.4}}}, {"quantity": "the adiabatic ionisation energy, in eV", "methods_and_checks": ["Single points in PySCF, in a triple-zeta basis with diffuse functions (quadruple zeta for CCSD(T)), on ωB97X-D3(BJ) structures, with a shared spin–orbit shift and, unless the value is vertical, zero-point energy. A member may never have been made. Each ion has the lowest form that any start reached. Other isomers weren't searched for, and may lie lower. The check that follows covers only the members that are marked as within it. On 23 measured adiabatic ionisation energies of transition metals' compounds (small oxides, carbonyls, Cp compounds and three monofluorides), ωB97M-V is off by a mean of 0.22 eV (2.9%), which passes the limit of 5% that was set beforehand, as do its trends."], "members": [{"member": "Rh(CO)", "ωB97M-V": 7.68, "PBE0-D3(BJ)": 7.79, "r²SCAN-D4": 7.94, "B2GP-PLYP-D3(BJ)": 7.97, "CCSD(T)": 7.86}, {"member": "Rh(CO)2", "note": "The methods disagree on the spin of Rh(CO)2⁺: the triplet is lower in ωB97M-V, by up to 0.08 eV. The relaxed Rh(CO)2⁺ is taken as the singlet in every method.", "ωB97M-V": 7.66, "PBE0-D3(BJ)": 7.86, "r²SCAN-D4": 8.0, "B2GP-PLYP-D3(BJ)": 7.98, "CCSD(T)": 7.78}, {"member": "Rh(CO)3", "ωB97M-V": 7.27, "PBE0-D3(BJ)": 7.52, "r²SCAN-D4": 7.72, "B2GP-PLYP-D3(BJ)": 7.62, "CCSD(T)": 7.4}, {"member": "Rh(CO)4", "ωB97M-V": 6.41, "PBE0-D3(BJ)": 6.7, "r²SCAN-D4": 6.99, "B2GP-PLYP-D3(BJ)": 6.76}], "agreement": {"margin": 0.05, "all methods": {"on_each_member's_sign": {"agree": 4, "disagree": 0}, "on_each_pair's_order": {"agree": 5, "disagree": 1}}, "PBE0-D3(BJ) against ωB97M-V": {"on_each_member's_sign": {"agree": 4, "disagree": 0}, "on_each_pair's_order": {"agree": 5, "disagree": 0, "too_close_to_tell": 1}, "mean_difference": 0.213, "mean_absolute_difference_as_percent_of_the_mean_size": 2.9, "mean_absolute_difference_in_changes_between_members_as_percent_of_their_mean_size": 14.0}, "r²SCAN-D4 against ωB97M-V": {"on_each_member's_sign": {"agree": 4, "disagree": 0}, "on_each_pair's_order": {"agree": 5, "disagree": 0, "too_close_to_tell": 1}, "mean_difference": 0.408, "mean_absolute_difference_as_percent_of_the_mean_size": 5.6, "mean_absolute_difference_in_changes_between_members_as_percent_of_their_mean_size": 25.5}, "B2GP-PLYP-D3(BJ) against ωB97M-V": {"on_each_member's_sign": {"agree": 4, "disagree": 0}, "on_each_pair's_order": {"agree": 5, "disagree": 0, "too_close_to_tell": 1}, "mean_difference": 0.328, "mean_absolute_difference_as_percent_of_the_mean_size": 4.5, "mean_absolute_difference_in_changes_between_members_as_percent_of_their_mean_size": 5.0}, "CCSD(T) against ωB97M-V": {"on_each_member's_sign": {"agree": 3, "disagree": 0}, "on_each_pair's_order": {"agree": 2, "disagree": 0, "too_close_to_tell": 1}, "mean_difference": 0.143, "mean_absolute_difference_as_percent_of_the_mean_size": 1.9, "mean_absolute_difference_in_changes_between_members_as_percent_of_their_mean_size": 14.6}}}, {"quantity": "the adiabatic electron affinity, in eV", "methods_and_checks": ["Single points in PySCF, in a triple-zeta basis with diffuse functions (quadruple zeta for CCSD(T)), on ωB97X-D3(BJ) structures, with a shared spin–orbit shift and, unless the value is vertical, zero-point energy. A member may never have been made. Each ion has the lowest form that any start reached. Other isomers weren't searched for, and may lie lower. The check that follows covers only the members that are marked as within it. On 36 measured adiabatic electron affinities of transition metals' compounds (mostly oxides and carbonyls, with only two halides), ωB97M-V is off by a mean of 0.20 eV (9.8%), which passes the limit of 12% that was set beforehand, as do its trends."], "members": [{"member": "Rh(CO)", "note": "ωB97M-V is 0.61 eV from CCSD(T) for this value, so the main value is unsure.", "ωB97M-V": 0.85, "PBE0-D3(BJ)": 1.17, "r²SCAN-D4": 1.41, "B2GP-PLYP-D3(BJ)": 1.59, "CCSD(T)": 1.46}, {"member": "Rh(CO)2", "note": "ωB97M-V is 0.41 eV from CCSD(T) for this value, so the main value is unsure.", "ωB97M-V": 1.82, "PBE0-D3(BJ)": 2.01, "r²SCAN-D4": 2.23, "B2GP-PLYP-D3(BJ)": 2.53, "CCSD(T)": 2.23}, {"member": "Rh(CO)3", "ωB97M-V": 2.15, "PBE0-D3(BJ)": 2.31, "r²SCAN-D4": 2.52, "B2GP-PLYP-D3(BJ)": 2.7, "CCSD(T)": 2.39}, {"member": "Rh(CO)4", "ωB97M-V": 2.56, "PBE0-D3(BJ)": 2.7, "r²SCAN-D4": 2.91, "B2GP-PLYP-D3(BJ)": 3.19}], "agreement": {"margin": 0.05, "all methods": {"on_each_member's_sign": {"agree": 4, "disagree": 0}, "on_each_pair's_order": {"agree": 6, "disagree": 0}}, "PBE0-D3(BJ) against ωB97M-V": {"on_each_member's_sign": {"agree": 4, "disagree": 0}, "on_each_pair's_order": {"agree": 6, "disagree": 0}, "mean_difference": 0.202, "mean_absolute_difference_as_percent_of_the_mean_size": 11.0, "mean_absolute_difference_in_changes_between_members_as_percent_of_their_mean_size": 10.4}, "r²SCAN-D4 against ωB97M-V": {"on_each_member's_sign": {"agree": 4, "disagree": 0}, "on_each_pair's_order": {"agree": 6, "disagree": 0}, "mean_difference": 0.422, "mean_absolute_difference_as_percent_of_the_mean_size": 22.9, "mean_absolute_difference_in_changes_between_members_as_percent_of_their_mean_size": 12.3}, "B2GP-PLYP-D3(BJ) against ωB97M-V": {"on_each_member's_sign": {"agree": 4, "disagree": 0}, "on_each_pair's_order": {"agree": 6, "disagree": 0}, "mean_difference": 0.657, "mean_absolute_difference_as_percent_of_the_mean_size": 35.6, "mean_absolute_difference_in_changes_between_members_as_percent_of_their_mean_size": 11.9}, "CCSD(T) against ωB97M-V": {"on_each_member's_sign": {"agree": 3, "disagree": 0}, "on_each_pair's_order": {"agree": 3, "disagree": 0}, "mean_difference": 0.42, "mean_absolute_difference_as_percent_of_the_mean_size": 26.1, "mean_absolute_difference_in_changes_between_members_as_percent_of_their_mean_size": 28.5}}}, {"quantity": "the peak of the total cross section for ionisation by electrons, in Å²", "methods_and_checks": ["The binary-encounter-Bethe (BEB) model, on PySCF's Hartree–Fock orbitals with its threshold moved to DFT's ionisation energy, or on G₀W₀'s levels from ωB97X-D3(BJ). Both have core potentials beyond Ne. On 1 measured peak cross section of a transition metal's compound, BEB on Hartree–Fock's levels is off by 0.30 Å² (2.0%), but that is too few to judge."], "members": [{"member": "Rh(CO)", "BEB on Hartree–Fock's levels": 8.67, "BEB on G₀W₀'s levels": 10.4}, {"member": "Rh(CO)2", "BEB on Hartree–Fock's levels": 11.1, "BEB on G₀W₀'s levels": 13.1}, {"member": "Rh(CO)3", "BEB on Hartree–Fock's levels": 12.8, "BEB on G₀W₀'s levels": 15.5}, {"member": "Rh(CO)4", "BEB on Hartree–Fock's levels": 14.8, "BEB on G₀W₀'s levels": 17.9}], "agreement": {"BEB on G₀W₀'s levels against BEB on Hartree–Fock's levels": {"on_each_member's_sign": {"agree": 4, "disagree": 0}, "on_each_pair's_order": {"agree": 6, "disagree": 0}, "mean_difference": 2.38, "mean_absolute_difference_as_percent_of_the_mean_size": 20.1, "mean_absolute_difference_in_changes_between_members_as_percent_of_their_mean_size": 23.9}}}, {"quantity": "the mean static electronic polarisability, in Å³", "methods_and_checks": ["ωB97M-V without its VV10 term, in PySCF, with all electrons in x2c-TZVPPall and diffuse functions. The polarisability is the electronic part alone, from the dipole in small static fields. The check that follows covers only the members that are marked as within it. On 16 measured polarisabilities (of hydrides, halides, three metallocenes and OsO4), ωB97M-V is off by a mean of 0.31 Å³ (3.6%), which passes the limit of 6% that was set beforehand, as do its trends."], "members": [{"member": "Rh(CO)", "ωB97M-V": 7.67}, {"member": "Rh(CO)2", "ωB97M-V": 9.92}, {"member": "Rh(CO)3", "ωB97M-V": 12.6}, {"member": "Rh(CO)4", "ωB97M-V": 15.0}]}]}